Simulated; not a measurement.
{"formula": "LiSrVF6", "space_group": "P312", "property": "magnetic ordering temperature, exchange couplings and magnons", "method": {"name": "r²SCAN+U (U = 1 eV on V) fit to collinear orders' energies, with a classical Monte Carlo", "program": "The DFT code and UppASD 6.0.2", "known_error": "On oxides and fluorides with a U it was mostly too low, and came within a quarter of the measured ordering temperature for 7 of 9 in our first test but only 1 of 11 in a second, where it gave 0.1 to 2 times the measured one, and it was far too high for a ferromagnetic iodide."}, "notes": ["These values belong to the calculated collinear order, which may well not be the real one, and another order would have others.", "The couplings are from the energies of collinear orders, with the relaxed crystal held. 16 runs were made, in cells of up to 36 atoms. The k-meshes have 18 to 48 points.", "The remaining notes are on the crystal's structure and ground state.", "In our tests on five chlorides and bromides, the gap in r²SCAN with a U was up to 1.5 eV too narrow. We have tested no fluoride, whose gap may be several eV too narrow.", "r²SCAN+U can choose the wrong magnetic order, or give one to a crystal that really has none."], "caution": "The crystal's structure or ground state is in some doubt; see the notes after the results.", "values": {"curie_temperature_K": null}, "structure": {"cell": {"a": 5.197, "c": 5.231}, "sites": [["Li", "1a", 0, 0, 0], ["Sr", "1d", "1/3", "2/3", 0.5], ["V", "1e", "2/3", "1/3", 0], ["F", "6l", 0.3461, 0.0369, 0.791]], "relaxed_in": "r²SCAN+U (U = 1 eV on V)", "starting_structure": "a calculated one from the Alexandria database"}, "ground_state": {"method": "r²SCAN+U", "program": "dft", "energy_above_hull_meV_per_atom": 10, "magnetic_order": "ferromagnetic", "kind_of_order_is_decided_in_this_method": false}, "notes_on_the_results": {"notes": ["They are fitted to E = −Σ J e·e over pairs of unit vectors, so a positive J favours parallel spins. There are 5 couplings, out to 9.0 Å, which take in those of longer bonds. The fit misses the energies by 0.00 meV per spin, where those energies span 0.02 meV per spin. The spins are V 2.0 μB, by the orders' net moments.", "No coupling reaches 0.01 meV, so its spins are as good as free, and there are no values.", "The remaining notes are on the crystal's structure and ground state.", "The magnetic order is undecided, since the lowest states are too close to rank with confidence.", "The gap depends on the order: in r²SCAN+U and on the same k-points, another state, with opposed spins and no net moment, has a gap that is 0.05 eV wider."]}, "run_times": {"this_property": ["r²SCAN+U single point, 6 runs (18 atoms, spin-polarised): from 15 s (48 k-points) to 25 s (36 k-points) on 4 vCPUs (Intel Xeon), summing to 2.0 min.", "r²SCAN+U single point, 10 runs (36 atoms, spin-polarised): from 12 s (18 k-points) to 30 s (24 k-points) on 16 vCPUs, summing to 3.1 min.", "Together these used 57 vCPU-minutes."]}}